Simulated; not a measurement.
{"formula": "ScHfCo4", "space_group": "F-43m", "property": "magnetocrystalline anisotropy and orbital moments", "method": {"name": "r²SCAN with spin–orbit coupling, by second variation with a local stand-in for r²SCAN's exchange–correlation kernel in the spins' response", "program": "dft", "known_error": "We haven't tested its orbital moments against measurements."}, "notes": ["Orbital moments are means over a site's atoms, within atomic spheres, in second variation, and positive where parallel to the atom's spin.", "The finest k-mesh has 512 points, with 57 empty bands and a smearing of 0.1 eV.", "The remaining notes are on the crystal's structure and ground state.", "r²SCAN puts the magnetic metals Cr, Fe and Co too low in energy beside many of their compounds, so one that has been made can seem unstable, most of all where that element is among its competing phases.", "r²SCAN can give a metal moments that are too large, or that the real one lacks, and can choose the wrong order."], "structure": {"cell": {"a": 6.882}, "sites": [["Sc", "4a", 0, 0, 0], ["Hf", "4c", 0.25, 0.25, 0.25], ["Co", "16e", 0.6249, 0.6249, 0.6249]], "relaxed_in": "r²SCAN", "starting_structure": "a calculated one from the Alexandria database"}, "values": {"anisotropy_constant_MJ_per_m3": null, "spin_magnetisation_T": 0.58, "orbital_moments_μB": {"spins along a": {"Sc": -0.014, "Hf": -0.022, "Co": 0.075}}}, "ground_state": {"method": "r²SCAN", "program": "dft", "energy_above_hull_meV_per_atom": 18, "magnetic_order": "ferromagnetic"}, "notes_on_the_results": {"notes": ["Spin–orbit coupling is added to the collinear state by second variation. In r²SCAN the spin moments within atomic spheres are Sc −0.33, Hf −0.34, Co 1.40 μB.", "The crystal and its order are cubic, so to second order in the coupling no direction is favoured. The fourth-order constant that is left isn't calculated. In a metal it is usually some hundredths of a MJ/m³, but can be much more where an atom has a large orbital moment."]}, "run_times": {"this_property": ["r²SCAN single point with force-theorem magnetic anisotropy (6 atoms, 8×8×8 k-mesh, spin-polarised): 47 s on 4 vCPUs (AMD EPYC)."]}}